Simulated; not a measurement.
{"formula": "LaNbO4", "space_group": "C2/c", "property": "band gap under pressure", "method": {"name": "r²SCAN, from cells of slightly less and more volume with the shape and atoms relaxed, at 0 K", "program": "dft", "known_error": "In our tests of r²SCAN on nine mostly stiff crystals without moments, the gap's dE/d ln V was on average 1.0 eV from the measured one and its dE/dP 7 meV per GPa, though a soft crystal's error per GPa can be many times that."}, "notes": ["The remaining notes are on the crystal's structure and ground state.", "In a wide-gap oxide of Ti, V, Nb, Ta, Mo or W, the gap in r²SCAN is typically 0 to 15% below the measured edge of absorption, by our tests."], "caution": "Some of these results are doubtful; see the notes after them.", "structure": {"cell": {"a": 7.4, "b": 11.562, "c": 5.24, "beta": 131.51}, "sites": [["La", "4e", 0, 0.1287, 0.25], ["Nb", "4e", 0, 0.6069, 0.25], ["O", "8f", 0.1496, 0.2949, 0.6601], ["O", "8f", 0.2385, 0.4665, 0.1791]], "relaxed_in": "r²SCAN", "starting_structure": "a measured one from the Crystallography Open Database"}, "values": {"gap_slope_with_pressure_meV_per_GPa": null, "gap_slope_with_log_volume_eV": null, "least_direct_gap_slope_with_log_volume_eV": null, "hydrostatic_bulk_modulus_GPa": null}, "measured": ["The measured bulk modulus is 111 GPa, by compression to 3.3 GPa (quoted by Garg et al., arXiv:1912.07268, 2019).", "Crystals usually soften as they warm, so a modulus that is measured at room temperature tends to lie below the true one at 0 K."], "ground_state": {"method": "r²SCAN", "program": "dft", "energy_above_hull_meV_per_atom": 0, "band_gap_eV": 4.32, "magnetic_order": "none"}, "notes_on_the_results": {"notes": ["Under pressure the cell's shape doesn't follow smoothly, so the numbers that follow may be far off, and don't count as results. With 2% less and more volume (steps of 0.02 in ln V), and the shape and atoms relaxed, the pressure changes by +2.13 and −1.51 GPa, which is a bulk modulus of 91.0 GPa. Each 1% of volume changes a by 0.62%, b by 0.48% and c by 0.56%, and the angles too. The r²SCAN gap changes by −97 meV when squeezed and by +118 meV when stretched. Those make no single slope. The squeezed side alone gives a dE/d ln V of 4.87 eV and the stretched side 5.92, and neither counts as a result. The least direct gap changes by −15 meV when squeezed and by +50 meV when stretched. Those make no single slope. The squeezed side alone gives a dE/d ln V of 0.76 eV and the stretched side 2.50, and neither counts as a result."]}, "run_times": {"this_property": ["r²SCAN relaxation in a fixed cell, 9 runs (12 atoms, 224 k-points): from 13 s (3 steps) to 50 s (5 steps) on 16 vCPUs (AMD EPYC), summing to 4.6 min.", "r²SCAN single point with band energies, 3 runs (12 atoms, bands at 68 k-points): from 17 s to 18 s (both of those: 60 k-points) on 4 vCPUs (AMD EPYC), summing to 52 s.", "Together these used 78 vCPU-minutes."]}}